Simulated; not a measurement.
{"material": "amorphous SiO₂/largely crystalline HfO₂ with an oxide layer of 75% Pb and 25% Sr", "family": "dipole layers between amorphous silica and largely crystalline hafnia", "design": {"dopant": "Pb", "codopant": "Sr", "share": 25}, "added_cations_1e14_per_cm2": {"Pb": 5.44, "Sr": 1.81}, "method": "Learned potentials made this structure. NEP89 quenched the two films, and PET-MAD relaxed them, and then, with every mass set to 25 u, melted the middle of the stack at 5000 K, held it at 3200 K for 4.5 ps, cooled it to 1400 K in 9 ps and then to 100 K, and relaxed it. r²SCAN at 500 eV (PAW, Γ point, dipole correction) then relaxed it for up to 12 steps, towards 0.12 eV/Å. Atoms tagged 0 stayed where the potentials put them, and those tagged 2 moved as one body. The undoped stacks' and crystalline oxides' values were calculated beforehand in the DFT code, with the same PAW files. A threshold shift is the vacuum step of a blank, which is the same stack with a layer of HfO₂, less this stack's.", "check_against_measurements": "This method missed its check: for six elements, differences between mean shifts were 0.32 V off, where 0.25 was allowed and predicting no change gives 0.44. That supports a large change's direction, and not its size. The other quantities are unchecked. No measured shift was compared for Pb. Measured with Sr alone, in other stacks: the most negative of five caps of unknown dose (Kirsch et al., Applied Physics Letters, 2008), whose shifts were 0.25 to 0.6 V in size (Sivasubramani et al., VLSI Symposium 2007).", "limits": "There is no silicon channel, gate metal or fixed charge, and the layer was put at the interface by hand. The potentials have no explicit long-range electrostatics. PET-MAD's energies favour large dipoles more than r²SCAN's do, so it probably exaggerates differences between layers. The slab's free faces can set its gap. The melt's height is fixed by an assumed volume for each oxide, which the added thickness mostly repeats.", "note": "This is one small glass. Its step scatters from glass to glass by 0.6 to 1.2 V, depending on the layer, so only the mean of many is a prediction. A state's shares are as the DFT code divides it among the atoms, and another division would give other shares.", "zero_of_the_shifts": "The blank only adds HfO₂ to HfO₂, which should shift nothing, yet its vacuum step lies 0.26 ± 0.05 V from that of the stack with no layer, for an unknown cause. So the zero of these shifts is unsure by about that much, and those from the blank were mostly more negative than the measured ones.", "threshold_shift_of_all_cells_V": {"mean": -1.01, "standard_error": 0.082, "cells": 128, "mean_from_the_stack_with_no_layer": -0.745}, "r2SCAN": {"vacuum_step_hafnia_less_silica_eV": -0.988, "slab_gap_eV": 3.984, "highest_filled_state_shares": {"O": 0.72, "Si": 0.02, "Hf": 0.01, "Sr": 0.0, "Pb": 0.24}, "lowest_empty_state_shares": {"O": 0.38, "Si": 0.02, "Hf": 0.06, "Sr": 0.01, "Pb": 0.53}, "threshold_shift_V": -0.652, "largest_force_left_eV_per_angstrom": 0.085, "dopants": {"Pb": {"effective_coordination_number": 3.71, "oxygen_bond_angstrom": 2.357, "share_of_its_oxygens_on_Si": 0.82, "share_of_its_oxygens_on_Hf": 0.29}, "Sr": {"effective_coordination_number": 6.22, "oxygen_bond_angstrom": 2.645, "share_of_its_oxygens_on_Si": 0.64, "share_of_its_oxygens_on_Hf": 0.64}}, "Si_O_Si_bridges": 38, "oxygens_on_one_Si": 20, "O_O_bonds": 0}, "HSE06_on_that_structure": {"vacuum_step_hafnia_less_silica_eV": -1.094, "slab_gap_eV": 4.685}, "structure_from_the_learned_potentials": {"cell_angstrom": [10.5, 10.5, 29.0], "elements": "O O Si O Si O Si O O O O Si O Si O O Si O O O O O O Si O O O O Si O O O Si Si Si O O Si O O Si O Si O O Si Si O O Si O Si Si O Si Si O O O O O O O O O O O Si O O Si Si O O Hf Hf O O O Hf Hf O O O O Hf Hf O Hf O Hf Hf O O O O O O O Hf Hf O O O O O O O O O Hf Hf O O O Hf Hf O O Hf O Hf O O O O Hf O Hf Hf O Hf Hf O O O O O Hf O Hf O O O O Sr O Pb Pb O O O Pb Sr O Pb Pb Pb O O", "tags": "0000110011101101010100000011000010000101101100111010111101000110010010101112212211121221222121112122111121111221121212222122211122211222121212211111111111111111", "positions_angstrom": [[2.664, 7.051, 7.279], [5.564, 3.476, 7.751], [6.219, 0.589, 6.781], [2.446, 10.055, 8.691], [2.153, 3.931, 10.72], [6.21, 9.547, 9.551], [6.163, 3.412, 6.25], [1.375, 8.033, 5.246], [1.0, 2.507, 15.292], [6.968, 6.924, 9.898], [9.59, 6.648, 9.588], [8.824, 4.387, 7.068], [8.884, 10.323, 15.158], [6.553, 2.828, 14.874], [7.292, 1.156, 7.893], [10.494, 4.982, 14.096], [5.41, 6.345, 5.757], [4.348, 7.339, 9.483], [6.736, 7.254, 5.447], [8.197, 0.644, 10.367], [0.376, 8.959, 7.498], [8.032, 5.595, 7.748], [9.531, 3.603, 8.308], [0.558, 3.048, 8.33], [3.46, 4.846, 8.329], [6.916, 9.828, 6.046], [3.799, 3.603, 10.293], [5.782, 1.641, 10.075], [0.179, 8.973, 5.9], [4.008, 6.889, 5.063], [3.392, 2.081, 8.351], [5.607, 4.732, 5.433], [0.411, 6.49, 13.615], [7.649, 8.38, 6.238], [3.836, 6.4, 8.206], [9.908, 4.815, 5.928], [5.872, 1.86, 5.784], [9.343, 10.238, 11.104], [5.21, 6.528, 7.355], [1.393, 7.874, 9.748], [1.869, 1.586, 16.298], [7.77, 8.082, 7.849], [5.732, 8.051, 10.098], [1.555, 5.385, 10.241], [9.162, 8.438, 5.601], [3.307, 0.58, 7.728], [8.154, 6.82, 8.79], [0.225, 6.74, 11.971], [3.391, 1.567, 15.762], [0.934, 4.253, 5.822], [2.158, 3.675, 12.287], [4.21, 3.451, 8.614], [6.85, 0.61, 9.457], [4.669, 9.235, 15.426], [1.038, 9.25, 8.95], [5.632, 7.934, 15.409], [0.987, 2.714, 5.201], [6.12, 1.389, 15.592], [1.383, 4.032, 7.352], [1.86, 5.415, 5.189], [4.829, 0.07, 7.477], [1.19, 2.938, 9.817], [8.5, 8.972, 11.772], [2.594, 0.757, 6.273], [7.766, 3.491, 6.269], [8.168, 2.675, 15.281], [0.278, 0.039, 5.393], [2.464, 6.873, 5.659], [5.653, 8.166, 11.704], [0.528, 1.597, 7.582], [0.553, 6.65, 10.381], [1.073, 1.298, 6.052], [3.791, 5.488, 17.602], [10.197, 6.886, 20.32], [7.825, 5.276, 19.898], [2.411, 8.714, 23.517], [0.941, 8.717, 22.123], [7.722, 10.111, 19.69], [8.912, 8.725, 21.916], [2.413, 1.712, 23.516], [9.193, 8.679, 19.825], [4.166, 9.049, 18.063], [6.081, 5.298, 18.849], [1.265, 10.465, 23.937], [6.35, 7.523, 16.871], [2.412, 5.21, 23.514], [10.329, 3.463, 22.401], [4.841, 7.205, 20.247], [7.666, 5.216, 23.501], [3.71, 6.963, 23.886], [5.075, 6.964, 22.411], [8.033, 0.882, 16.438], [3.709, 10.463, 23.892], [9.208, 5.128, 18.57], [1.344, 0.017, 16.463], [6.608, 10.231, 17.387], [8.912, 1.714, 21.919], [10.408, 8.886, 18.239], [0.944, 5.213, 22.118], [5.073, 10.464, 22.413], [3.998, 5.356, 19.657], [10.236, 3.315, 20.266], [1.743, 2.006, 17.912], [2.284, 0.039, 19.669], [3.658, 8.718, 21.931], [5.954, 4.04, 15.757], [7.48, 3.309, 19.961], [0.867, 5.829, 17.25], [4.611, 3.485, 20.314], [6.187, 8.716, 22.117], [5.076, 3.463, 22.41], [3.183, 2.156, 19.65], [9.343, 1.311, 17.96], [6.19, 1.712, 22.124], [4.41, 1.533, 18.327], [10.331, 6.965, 22.399], [3.304, 8.75, 19.886], [8.962, 6.968, 23.869], [6.519, 10.462, 23.935], [7.664, 8.716, 23.502], [8.915, 5.216, 21.916], [6.219, 8.981, 19.031], [1.265, 3.464, 23.937], [8.961, 10.467, 23.879], [3.661, 1.711, 21.93], [10.152, 0.1, 20.286], [5.59, 5.585, 16.915], [2.289, 4.12, 19.527], [7.667, 1.713, 23.506], [10.327, 10.467, 22.404], [3.71, 3.46, 23.886], [0.652, 0.208, 18.438], [8.833, 1.949, 19.89], [6.19, 5.216, 22.116], [6.52, 3.468, 23.932], [1.268, 6.962, 23.932], [2.344, 6.886, 19.501], [8.96, 3.466, 23.872], [0.736, 5.428, 19.202], [3.661, 5.21, 21.93], [4.712, 0.337, 16.761], [0.943, 1.716, 22.122], [6.521, 6.966, 23.93], [4.987, 10.004, 20.292], [7.587, 7.469, 19.528], [2.592, 4.41, 14.569], [10.048, 0.482, 12.342], [7.868, 6.912, 12.571], [9.978, 2.739, 13.563], [9.736, 7.468, 14.218], [4.701, 6.588, 15.274], [6.194, 2.921, 13.322], [0.205, 9.648, 14.166], [2.564, 7.532, 16.525], [10.438, 9.928, 9.926], [6.552, 9.851, 12.873], [4.624, 2.005, 11.913], [9.412, 5.733, 16.27], [6.767, 8.112, 14.253], [1.851, 6.775, 14.243]]}, "structure_after_r2SCAN": {"cell_angstrom": [10.5, 10.5, 29.0], "elements": "O O Si O Si O Si O O O O Si O Si O O Si O O O O O O Si O O O O Si O O O Si Si Si O O Si O O Si O Si O O Si Si O O Si O Si Si O Si Si O O O O O O O O O O O Si O O Si Si O O Hf Hf O O O Hf Hf O O O O Hf Hf O Hf O Hf Hf O O O O O O O Hf Hf O O O O O O O O O Hf Hf O O O Hf Hf O O Hf O Hf O O O O Hf O Hf Hf O Hf Hf O O O O O Hf O Hf O O O O Sr O Pb Pb O O O Pb Sr O Pb Pb Pb O O", "tags": "0000110011101101010100000011000010000101101100111010111101000110010010101112212211121221222121112122111121111221121212222122211122211222121212211111111111111111", "positions_angstrom": [[2.664, 7.051, 7.279], [5.564, 3.476, 7.751], [6.219, 0.589, 6.781], [2.446, 10.055, 8.691], [2.129, 3.96, 10.693], [6.21, 9.55, 9.513], [6.163, 3.412, 6.25], [1.375, 8.033, 5.246], [0.674, 2.415, 14.794], [6.968, 6.927, 9.877], [9.61, 6.666, 9.491], [8.824, 4.387, 7.068], [8.608, 10.457, 14.727], [6.411, 3.061, 14.417], [7.292, 1.156, 7.893], [10.464, 5.03, 13.938], [5.41, 6.345, 5.757], [4.35, 7.338, 9.484], [6.736, 7.254, 5.447], [8.15, 0.696, 10.344], [0.376, 8.959, 7.498], [8.032, 5.595, 7.748], [9.531, 3.603, 8.308], [0.558, 3.048, 8.33], [3.46, 4.846, 8.329], [6.916, 9.828, 6.046], [3.763, 3.62, 10.288], [5.699, 1.634, 10.013], [0.179, 8.973, 5.9], [4.008, 6.889, 5.063], [3.392, 2.081, 8.351], [5.607, 4.732, 5.433], [0.35, 6.549, 13.478], [7.649, 8.38, 6.238], [3.836, 6.4, 8.206], [9.908, 4.815, 5.928], [5.872, 1.86, 5.784], [9.344, 10.314, 11.018], [5.21, 6.528, 7.355], [1.395, 7.91, 9.741], [1.666, 1.674, 15.81], [7.77, 8.082, 7.849], [5.737, 8.066, 10.079], [1.54, 5.409, 10.198], [9.162, 8.438, 5.601], [3.307, 0.58, 7.728], [8.153, 6.822, 8.774], [0.115, 6.791, 11.865], [3.18, 1.856, 15.271], [0.934, 4.253, 5.822], [2.041, 3.678, 12.249], [4.21, 3.451, 8.614], [6.804, 0.63, 9.438], [4.582, 9.524, 14.892], [1.037, 9.27, 8.934], [5.478, 8.198, 15.092], [0.987, 2.714, 5.201], [5.908, 1.644, 15.118], [1.383, 4.032, 7.352], [1.86, 5.415, 5.189], [4.829, 0.07, 7.477], [1.176, 2.943, 9.811], [8.58, 9.059, 11.765], [2.594, 0.757, 6.273], [7.766, 3.491, 6.269], [8.011, 2.863, 14.795], [0.278, 0.039, 5.393], [2.464, 6.873, 5.659], [5.723, 8.207, 11.682], [0.528, 1.597, 7.582], [0.537, 6.678, 10.317], [1.073, 1.298, 6.052], [3.556, 5.568, 17.046], [10.012, 7.095, 19.817], [7.54, 5.48, 19.452], [2.18, 8.909, 23.0], [0.71, 8.912, 21.607], [7.524, 10.271, 19.148], [8.68, 8.92, 21.4], [2.182, 1.907, 23.0], [8.984, 8.851, 19.311], [3.896, 9.303, 17.549], [5.817, 5.493, 18.381], [1.034, 10.66, 23.421], [6.013, 7.816, 16.639], [2.181, 5.405, 22.998], [10.098, 3.658, 21.885], [4.599, 7.406, 19.728], [7.435, 5.41, 22.984], [3.479, 7.158, 23.37], [4.844, 7.159, 21.894], [7.821, 1.111, 15.97], [3.478, 10.658, 23.375], [8.941, 5.322, 18.161], [1.346, 0.07, 16.074], [6.363, 10.505, 16.919], [8.681, 1.909, 21.402], [10.252, 9.077, 17.75], [0.713, 5.408, 21.602], [4.842, 10.659, 21.897], [3.752, 5.54, 19.14], [10.016, 3.49, 19.746], [1.488, 2.184, 17.387], [2.056, 0.262, 19.226], [3.427, 8.913, 21.414], [5.834, 4.283, 15.297], [7.241, 3.5, 19.479], [0.612, 5.841, 16.785], [4.383, 3.682, 19.816], [5.956, 8.91, 21.601], [4.845, 3.658, 21.894], [2.959, 2.348, 19.175], [9.141, 1.511, 17.473], [5.958, 1.907, 21.608], [4.176, 1.773, 17.838], [10.1, 7.159, 21.883], [3.079, 8.958, 19.378], [8.731, 7.162, 23.352], [6.288, 10.657, 23.419], [7.433, 8.91, 22.986], [8.684, 5.411, 21.399], [6.002, 9.147, 18.511], [1.034, 3.659, 23.421], [8.73, 10.662, 23.363], [3.43, 1.906, 21.414], [9.925, 0.282, 19.785], [5.378, 5.796, 16.452], [2.061, 4.283, 19.033], [7.436, 1.908, 22.99], [10.096, 10.662, 21.887], [3.478, 3.655, 23.37], [0.442, 0.41, 17.986], [8.579, 2.139, 19.386], [5.958, 5.41, 21.6], [6.289, 3.663, 23.415], [1.037, 7.156, 23.416], [2.131, 7.064, 18.929], [8.729, 3.661, 23.356], [0.47, 5.553, 18.738], [3.43, 5.405, 21.414], [4.486, 0.574, 16.285], [0.712, 1.91, 21.605], [6.29, 7.161, 23.414], [4.758, 10.188, 19.776], [7.371, 7.642, 19.072], [2.414, 4.482, 14.585], [10.109, 0.636, 12.166], [7.714, 6.98, 12.487], [9.975, 2.916, 12.96], [9.674, 7.464, 14.163], [4.602, 6.852, 14.86], [6.025, 3.156, 12.874], [0.039, 9.722, 13.964], [2.237, 7.719, 16.223], [10.41, 9.978, 9.838], [6.63, 10.037, 12.799], [4.469, 1.954, 11.846], [9.116, 5.698, 15.811], [6.804, 8.283, 14.152], [1.814, 6.852, 14.005]]}, "run_times": ["melt and quench of 2 cells with the learned potential PET-MAD, 64 runs (160 atoms): 2,044 to 4,398 s each on 4 vCPUs (AMD EPYC, Intel Xeon).", "r²SCAN relaxation, 128 runs (160 atoms): 132 to 1,260 s each on 16 vCPUs (AMD EPYC, Intel Xeon).", "HSE06 single point, 4 runs (160 atoms): 402 to 963 s each on 16 vCPUs (AMD EPYC, Intel Xeon)."]}